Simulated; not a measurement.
{"formula": "Zr2CuZn2", "space_group": "C2/m", "property": "electric field gradients and quadrupole couplings", "method": {"name": "r²SCAN", "program": "dft", "known_error": "In our tests on 74 crystals, none a known magnet or with a U, 83 quadrupole couplings lay typically 10% from the measured ones, but small ones can be far off, and in four salts with nearly degenerate d orbitals Fe's Mössbauer splittings were mostly 1.6 to 3 times too large."}, "notes": ["The gradients are for atoms at rest. Vzz is the tensor's principal value of largest size. A coupling is the size of eQVzz/h, for the isotope's tabulated quadrupole moment Q (Stone, IAEA, INDC(NDS)-0833, 2021). A site's number counts its element's sites in the structure's order.", "The gradients are those of the magnetic state, whose order, uneven filling of the orbitals or slight distortion can give a site a gradient or an asymmetry that the structure's symmetry forbids. Where it makes a site's atoms differ, the largest is given. An NQR line leaves out the hyperfine field of that order, which would split it."], "caution": "Some of these results are doubtful; see the notes after them.", "structure": {"cell": {"a": 9.925, "b": 4.197, "c": 9.172, "beta": 114.89}, "sites": [["Zr", "4i", 0.015, 0, 0.3311], ["Zr", "4i", 0.1798, 0, 0.0925], ["Cu", "4i", 0.2696, 0, 0.6518], ["Zn", "4i", 0.3617, 0, 0.4292], ["Zn", "4i", 0.4817, 0, 0.1254]], "relaxed_in": "r²SCAN", "starting_structure": "a calculated one from the Alexandria database"}, "values": {"sites": {"Zr1": {"Vzz_1e21_V_per_m2": -6.87, "asymmetry": 0.3, "isotope": "91Zr", "quadrupole_coupling_size_MHz": 29.3, "highest_NQR_line_MHz": 8.62}, "Zr2": {"Vzz_1e21_V_per_m2": -5.4, "asymmetry": 0.74, "isotope": "91Zr", "quadrupole_coupling_size_MHz": 23.0, "highest_NQR_line_MHz": 6.35}, "Cu": {"Vzz_1e21_V_per_m2": 5.08, "asymmetry": 0.42, "Vzz_axis": "along c", "isotope": "63Cu", "quadrupole_coupling_size_MHz": 27.0, "highest_NQR_line_MHz": 13.9}, "Zn1": {"Vzz_1e21_V_per_m2": 5.51, "asymmetry": 0.72, "isotope": "67Zn", "quadrupole_coupling_size_MHz": 16.3, "highest_NQR_line_MHz": 4.51}, "Zn2": {"Vzz_1e21_V_per_m2": 3.81, "asymmetry": 0.59, "isotope": "67Zn", "quadrupole_coupling_size_MHz": 11.2, "highest_NQR_line_MHz": 3.18}}}, "ground_state": {"method": "r²SCAN", "program": "dft", "energy_above_hull_meV_per_atom": 83, "magnetic_order": "ferromagnetic", "kind_of_order_is_decided_in_this_method": false}, "notes_on_the_results": {"notes": ["By Löwdin's projections, Cu's d orbitals hold 9.71 electrons, and dxy + dx²−y² − (dxz + dyz)/2 − dz² is −0.02, with z along the axis of Vzz. These counts move charge from anions to cations, so they compare only between sites with like neighbours, and to about 0.03 electron. A positive imbalance makes Vzz more positive, but uneven p orbitals, which aren't counted, often outweigh it.", "At Zr1, Zr2, Zn1 and Zn2, a coarser mesh of k-points may change the gradient by up to a quarter, or by 0.04 × 10²¹ V/m² where it is small.", "The remaining notes are on the crystal's structure and ground state.", "The magnetic order is undecided, since the lowest states are too close to rank with confidence. DFT often gives a metal weak moments that the real one lacks, so this one's may not be real."]}, "run_times": {"this_property": ["r²SCAN single point with electric field gradients, 2 runs (10 atoms, spin-polarised): 1.7 min (1,200 k-points) and 3.4 min (2,400 k-points) on 16 vCPUs (AMD EPYC).", "r²SCAN single point (10 atoms, 576 k-points, spin-polarised): 79 s on 16 vCPUs (Intel Xeon).", "Together these used 1.7 vCPU-hours."]}}